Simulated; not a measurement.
{"formula": "Sc8P3Te4Se", "space_group": "R-3m", "property": "relaxed structure and formation energy", "method": {"name": "r²SCAN", "program": "dft", "known_error": "On compounds other than oxides and halides in our tests, it missed measured formation enthalpies by 0.06 eV per atom and volumes by 1.6% on average. Its competing phases and elements may have used any of our builds. Put on one zero, their energies agreed within 0.13 meV per atom in nine of ten, but about one magnetic run in fifty ended in another state."}, "notes": ["A learned potential took the relaxation's first steps, and DFT finished it. No distortion of lower symmetry was looked for, except any that an order of spins or orbitals brings, so the crystal may be unstable against one.", "The values with spin–orbit coupling rest on a further run, with no atom moved. All the others leave it out.", "The hull is built from a list of measured and predicted phases of these elements, in the same method. Most of those were relaxed by a learned potential and then loosely by DFT, which in a few left the potential's cell as it was.", "In our tests the cohesive energies of 22 transition metals missed by 0.4 eV per atom on average, and a compound carries its elements' errors in proportion.", "The states at the Fermi level are averaged over about 0.1 eV.", "A label such as Sc1 counts that element's sites, in the structure's order.", "Our list of phases has no other structure of this formula, so none was compared."], "values": {"formation_energy_eV_per_atom": -1.587, "energy_above_hull_meV_per_atom": 27, "cohesive_energy_eV_per_atom": 4.96, "band_gap_eV": 0.0, "states_at_fermi_level_per_eV_per_atom": 0.42, "unenhanced_sommerfeld_coefficient_mJ_per_K2_per_mol_of_atoms": 0.99, "density_g_per_cm3": 4.88, "volume_Å3_per_atom": 22.16, "magnetic_order": "none", "formation_energy_with_spin_orbit_eV_per_atom": -1.582, "band_gap_with_spin_orbit_eV": 0.0, "states_at_fermi_level_with_spin_orbit_per_eV_per_atom": 0.42, "dimensions_of_bonding": 3, "is_polar": false, "nearest_neighbours_Å": {"Sc–P": 2.61, "Sc–Se": 2.73, "Sc–Te": 2.92}, "neighbours": {"Sc1": "3 P at 2.64 Å, 3 Te at 3.00 Å and 3 Sc at 3.50 Å [ScP₃Te₃ octahedron, angles 82 to 96°]", "Sc2": "2 P at 2.61 Å, 1 Se at 2.73 Å, 3 Te (1 at 2.92 and 2 at 3.02 Å) and 3 Sc (1 at 3.50 and 2 at 3.63 Å) [ScP₂SeTe₃ octahedron, angles 81 to 97°]", "P": "6 Sc (4 at 2.61 and 2 at 2.64 Å)", "Te1": "6 Sc at 2.92 Å", "Te2": "6 Sc (2 at 3.00 and 4 at 3.02 Å)", "Se": "6 Sc at 2.73 Å"}, "lowest_mixture_of_other_formulas": [{"formula": "Sc2PTe", "space_group": "P6_3/mmc", "share_of_atoms": 0.75, "formation_energy_eV_per_atom": -1.615, "structure_is_by_analogy": true}, {"formula": "Sc2TeSe", "space_group": "P6_3/mmc", "share_of_atoms": 0.25, "formation_energy_eV_per_atom": -1.611, "structure_is_by_analogy": true}], "energy_above_that_mixture_meV_per_atom": 27}, "structure": {"cell": {"a": 7.846, "c": 19.949}, "sites": [["Sc", "6c", 0, 0, 0.2351], ["Sc", "18h", 0.1598, 0.8402, 0.0975], ["P", "9d", 0.5, 0, 0.5], ["Te", "3a", 0, 0, 0], ["Te", "9e", 0.5, 0, 0], ["Se", "3b", 0, 0, 0.5]], "relaxed_in": "r²SCAN", "before_relaxation": {"source": "a calculated one from the Alexandria database", "space_group": "R-3m", "cell": {"a": 7.838, "c": 20.02}, "sites": [["Sc", "6c", 0, 0, 0.2348], ["Sc", "18h", 0.1601, 0.8399, 0.0977], ["P", "9d", 0.5, 0, 0.5], ["Te", "3a", 0, 0, 0], ["Te", "9e", 0.5, 0, 0], ["Se", "3b", 0, 0, 0.5]]}}, "notes_on_the_results": {"notes": ["Through its 3 P and 3 Te, Sc1 shares edges with 12 Sc, and corners with 6 Sc (Sc–P/Te–Sc 180°). Through its 2 P, 3 Te and 1 Se, Sc2 shares edges with 12 Sc, and corners with 6 Sc (Sc–P/Se/Te–Sc 180°).", "The formation energy is relative to hcp Sc (ferromagnetic in r²SCAN, unlike the real metal; the moments lower that metal by about 40 meV per Sc atom), black P (measured enthalpies usually start from red P or else from white P, which lies higher), trigonal Te and trigonal Se.", "No lower state came from starting with parallel or opposed spins."]}, "run_times": {"relaxation_and_ground_state": ["The learned potential PET-MAD, first guess at the structure, which DFT may not use (16 atoms): 10 s on 4 vCPUs (Intel Xeon).", "r²SCAN single point, 8 runs (16 atoms): from 12 s (98 k-points, light settings) to 26 s (98 k-points, spin-polarised, light settings) on 4 vCPUs (AMD EPYC), summing to 2.4 min.", "r²SCAN single point, 3 runs: from 10 s (32 atoms, 49 k-points, spin-polarised, light settings) to 21 s (16 atoms, 700 k-points) on 16 vCPUs (AMD EPYC), summing to 45 s.", "r²SCAN relaxation (16 atoms, 5×5×5 k-mesh, 5 steps): 14 s on 16 vCPUs (AMD EPYC).", "r²SCAN single point with band energies (16 atoms, 5×5×5 k-mesh, bands at 90 k-points): 11 s on 16 vCPUs (AMD EPYC).", "r²SCAN single point with density of states (16 atoms, 4×4×4 k-mesh, 8×8×8 k-mesh for the density of states): 11 s on 16 vCPUs (Intel Xeon).", "r²SCAN+SOC single point with density of states (16 atoms, 4×4×4 k-mesh, 8×8×8 k-mesh for the density of states): 35 s on 16 vCPUs (AMD EPYC).", "Together these used 41 vCPU-minutes."]}}